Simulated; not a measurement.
{"formula": "Zn2NiF6", "space_group": "C2/m", "property": "altermagnetism and spin splitting", "method": {"name": "r²SCAN+U (U = 2.4 eV on Ni)", "program": "dft", "known_error": "Its classing of a given order agreed with a second analysis for all 137 antiferromagnets in our tests, so it is as sure as the calculated order and structure."}, "notes": ["The remaining notes are on the crystal's structure and ground state.", "In our tests on five chlorides and bromides, the gap in r²SCAN with a U was up to 1.5 eV too narrow. We have tested no fluoride, whose gap may be several eV too narrow.", "r²SCAN+U can choose the wrong magnetic order, or give one to a crystal that really has none."], "structure": {"cell": {"a": 10.172, "b": 3.637, "c": 6.538, "beta": 116.48}, "sites": [["Zn", "4i", 0.1759, 0, 0.6377], ["Ni", "2a", 0, 0, 0], ["F", "4i", 0.0062, 0, 0.7067], ["F", "4i", 0.297, 0, 0.4146], ["F", "4i", 0.3652, 0, 0.9208]], "relaxed_in": "r²SCAN+U (U = 2.4 eV on Ni)", "starting_structure": "a calculated one from the Alexandria database"}, "values": {"is_altermagnet": false, "largest_spin_moment_within_a_sphere_μB": 1.74}, "ground_state": {"method": "r²SCAN+U", "program": "dft", "energy_above_hull_meV_per_atom": 105, "magnetic_order": "antiferromagnetic"}, "notes_on_the_results": {"notes": ["In the calculated order, spins are opposed in all of the Ni–Ni pairs at 3.64 Å. The real crystal's pattern can be another.", "It isn't an altermagnet, since a translation takes one spin's atoms to the other's, which makes the two spins' bands the same at every k-point. None of the orders that were searched is one."]}}